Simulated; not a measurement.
{"material": "amorphous Sr₀.₉Ga₀.₁O₁.₀₅ on GaN", "family": "amorphous insulators on GaN and silicon carbide", "design": {"channel": "GaN", "host": "Sr", "guest": "Ga", "share": 0.1, "nitrogen": 0}, "what": "one periodic stack of amorphous Sr₀.₉Ga₀.₁O₁.₀₅ and GaN(0001), with two interfaces", "formula": "Ga126Sr49H18N120O67", "method": "Quenched from the melt with the learned potential PET-MAD, and partly relaxed in r²SCAN with the channel's inner planes held. The barriers use this stack's line-up, HSE06 edges for the channel, and dielectric-dependent PBE0 edges for the vibrating glass. The channel is two mirrored halves, whose backs are capped with hydrogen and face each other across a gap.", "check_against_measurements": {"summary": "Barriers for holes were compared with 18 photoemission values from three groups, mostly of simple oxides on GaN. A change of insulator within one group's values was 0.63 eV off, against 1.03 eV for predicting no change, but among the metal oxides alone it was hardly better than predicting no change. Barriers for electrons failed the same check (1.6 eV off, no better than no change), and oxynitrides, the interface's own dipole and the other properties are unchecked.", "properties": {"barrier for holes": {"bar": "missed, with an error in a change of 0.63 eV, where 0.5 was allowed and predicting no change gives 1.03", "least_change_taken_as_resolved": "0.65 eV"}}, "failed": {"barrier for electrons": "an error in a change of 1.63 eV, against a bar of 0.50 and 1.60 for predicting no change"}}, "known_limit": "Against 12 measured cases on GaN and SiC, ten of this method's conduction edges were within about 0.8 eV, as often high as low. MgO's was about 3 eV too low, and that of an oxide of Al and Ti 1.5 eV too high. So a change in the barrier for electrons between insulators was no better than predicting none.", "caveats": ["By our own rule, a cell is partly crystallised if its cations' strongest Bragg peak is over half a perfect crystal's. Glassy ones have 0.15 to 0.4 of it, and some lie between.", "The hybrid's gaps of these glasses can miss those of real films by about 2 eV either way. Silica's is 9.9 eV against a measured 8.9 (Afanas'ev and Stesmans, 2000), and MgO's barriers on GaN are 2.3 eV for holes and 0.1 for electrons, against a measured 1.2 and 2.8 (Supardan and colleagues, 2019)."], "quench_ps": 14.1, "partly_crystallised": false, "strongest_bragg_peak_of_the_cations": 0.303, "barriers_ev": {"electrons": 1.283, "holes": 0.093}, "r2scan_gap_at_one_k_point_ev": 1.191, "largest_force_left_ev_angstrom": 0.319, "structure_from_learned_potential": {"lattice_angstrom": [[9.567, 5.524, 0.0], [-9.567, 5.524, 0.0], [0.0, 0.0, 52.342]], "sites_fractional": [["Ga", 0.008, 0.4987, 0.5385], ["Ga", 0.1636, 0.8283, 0.5388], ["Ga", 0.0001, 0.0181, 0.5333], ["Ga", 0.1657, 0.334, 0.5267], ["Ga", 0.3405, 0.6723, 0.5351], ["Ga", 0.3329, 0.1652, 0.5389], ["Ga", 0.5, 0.4936, 0.5382], ["Ga", 0.665, 0.8356, 0.5361], ["Ga", 0.5058, 0.0087, 0.536], ["Ga", 0.6811, 0.3397, 0.5397], ["Ga", 0.8346, 0.6788, 0.5379], ["Ga", 0.8515, 0.16, 0.5319], ["N", 0.1691, 0.6657, 0.5244], ["N", 0.3322, 0.9992, 0.5253], ["N", 0.1751, 0.1711, 0.522], ["N", 0.3367, 0.5009, 0.5237], ["N", 0.5029, 0.8407, 0.523], ["N", 0.506, 0.3283, 0.5258], ["N", 0.6612, 0.6648, 0.5248], ["N", 0.827, 0.9885, 0.5201], ["N", 0.6818, 0.1723, 0.5254], ["N", 0.8431, 0.5104, 0.5261], ["N", 0.0044, 0.8455, 0.5253], ["N", 0.0009, 0.3367, 0.5211], ["Ga", 0.1665, 0.6666, 0.4871], ["Ga", 0.3323, 0.9993, 0.4875], ["Ga", 0.1685, 0.1648, 0.4848], ["Ga", 0.3372, 0.5031, 0.4857], ["Ga", 0.5011, 0.8351, 0.4862], ["Ga", 0.501, 0.3322, 0.4879], ["Ga", 0.6663, 0.6665, 0.4872], ["Ga", 0.8317, 0.9975, 0.4842], ["Ga", 0.6677, 0.168, 0.487], ["Ga", 0.8344, 0.5014, 0.488], ["Ga", 0.0006, 0.8338, 0.4873], ["Ga", 0.9982, 0.3349, 0.4843], ["N", 0.0, 0.5, 0.4742], ["N", 0.1667, 0.8333, 0.4742], ["N", 0.0, 0.0, 0.4742], ["N", 0.1667, 0.3333, 0.4742], ["N", 0.3333, 0.6667, 0.4742], ["N", 0.3333, 0.1667, 0.4742], ["N", 0.5, 0.5, 0.4742], ["N", 0.6667, 0.8333, 0.4742], ["N", 0.5, 0.0, 0.4742], ["N", 0.6667, 0.3333, 0.4742], ["N", 0.8333, 0.6667, 0.4742], ["N", 0.8333, 0.1667, 0.4742], ["Ga", 0.0, 0.5, 0.4368], ["Ga", 0.1667, 0.8333, 0.4368], ["Ga", 0.0, 0.0, 0.4368], ["Ga", 0.1667, 0.3333, 0.4368], ["Ga", 0.3333, 0.6667, 0.4368], ["Ga", 0.3333, 0.1667, 0.4368], ["Ga", 0.5, 0.5, 0.4368], ["Ga", 0.6667, 0.8333, 0.4368], ["Ga", 0.5, 0.0, 0.4368], ["Ga", 0.6667, 0.3333, 0.4368], ["Ga", 0.8333, 0.6667, 0.4368], ["Ga", 0.8333, 0.1667, 0.4368], ["N", 0.1667, 0.6667, 0.4246], ["N", 0.3333, 1.0, 0.4246], ["N", 0.1667, 0.1667, 0.4246], ["N", 0.3333, 0.5, 0.4246], ["N", 0.5, 0.8333, 0.4246], ["N", 0.5, 0.3333, 0.4246], ["N", 0.6667, 0.6667, 0.4246], ["N", 0.8333, 1.0, 0.4246], ["N", 0.6667, 0.1667, 0.4246], ["N", 0.8333, 0.5, 0.4246], ["N", 0.0, 0.8333, 0.4246], ["N", 1.0, 0.3333, 0.4246], ["Ga", 0.1667, 0.6667, 0.3872], ["Ga", 0.3333, 1.0, 0.3872], ["Ga", 0.1667, 0.1667, 0.3872], ["Ga", 0.3333, 0.5, 0.3872], ["Ga", 0.5, 0.8333, 0.3872], ["Ga", 0.5, 0.3333, 0.3872], ["Ga", 0.6667, 0.6667, 0.3872], ["Ga", 0.8333, 1.0, 0.3872], ["Ga", 0.6667, 0.1667, 0.3872], ["Ga", 0.8333, 0.5, 0.3872], ["Ga", 0.0, 0.8333, 0.3872], ["Ga", 1.0, 0.3333, 0.3872], ["N", 0.0, 0.5, 0.375], ["N", 0.1667, 0.8333, 0.375], ["N", 0.0, 0.0, 0.375], ["N", 0.1667, 0.3333, 0.375], ["N", 0.3333, 0.6667, 0.375], ["N", 0.3333, 0.1667, 0.375], ["N", 0.5, 0.5, 0.375], ["N", 0.6667, 0.8333, 0.375], ["N", 0.5, 0.0, 0.375], ["N", 0.6667, 0.3333, 0.375], ["N", 0.8333, 0.6667, 0.375], ["N", 0.8333, 0.1667, 0.375], ["Ga", 0.0, 0.5, 0.3376], ["Ga", 0.1667, 0.8333, 0.3376], ["Ga", 0.0, 0.0, 0.3376], ["Ga", 0.1667, 0.3333, 0.3376], ["Ga", 0.3333, 0.6667, 0.3376], ["Ga", 0.3333, 0.1667, 0.3376], ["Ga", 0.5, 0.5, 0.3376], ["Ga", 0.6667, 0.8333, 0.3376], ["Ga", 0.5, 0.0, 0.3376], ["Ga", 0.6667, 0.3333, 0.3376], ["Ga", 0.8333, 0.6667, 0.3376], ["Ga", 0.8333, 0.1667, 0.3376], ["N", 0.1667, 0.6667, 0.3253], ["N", 0.3333, 1.0, 0.3253], ["N", 0.1667, 0.1667, 0.3253], ["N", 0.3333, 0.5, 0.3253], ["N", 0.5, 0.8333, 0.3253], ["N", 0.5, 0.3333, 0.3253], ["N", 0.6667, 0.6667, 0.3253], ["N", 0.8333, 1.0, 0.3253], ["N", 0.6667, 0.1667, 0.3253], ["N", 0.8333, 0.5, 0.3253], ["N", 0.0, 0.8333, 0.3253], ["N", 1.0, 0.3333, 0.3253], ["H", 0.3333, 1.0, 0.3059], ["H", 0.1667, 0.1667, 0.3059], ["H", 0.3333, 0.5, 0.3059], ["H", 0.5, 0.8333, 0.3059], ["H", 0.6667, 0.6667, 0.3059], ["H", 0.6667, 0.1667, 0.3059], ["H", 0.8333, 0.5, 0.3059], ["H", 0.0, 0.8333, 0.3059], ["H", 1.0, 0.3333, 0.3059], ["Ga", 0.0023, 0.504, 0.0059], ["Ga", 0.1666, 0.8383, 0.9992], ["Ga", 0.9839, 0.982, 0.0042], ["Ga", 0.1666, 0.3232, 0.9968], ["Ga", 0.339, 0.6629, 0.997], ["Ga", 0.3353, 0.163, 0.0059], ["Ga", 0.5069, 0.5038, 0.997], ["Ga", 0.6844, 0.8328, 0.0048], ["Ga", 0.5029, 0.9988, 0.9978], ["Ga", 0.6784, 0.3376, 0.9958], ["Ga", 0.8348, 0.6849, 0.0017], ["Ga", 0.8253, 0.1576, 0.9977], ["N", 0.1736, 0.6708, 0.0112], ["N", 0.337, 0.9972, 0.0128], ["N", 0.1614, 0.1558, 0.0117], ["N", 0.3323, 0.4919, 0.0104], ["N", 0.5081, 0.8308, 0.0106], ["N", 0.505, 0.3333, 0.0098], ["N", 0.662, 0.6581, 0.015], ["N", 0.8358, 0.0084, 0.0156], ["N", 0.6669, 0.1689, 0.0113], ["N", 0.836, 0.5105, 0.0112], ["N", 0.0056, 0.831, 0.0155], ["N", 0.999, 0.3316, 0.0098], ["Ga", 0.1698, 0.6692, 0.0495], ["Ga", 0.3341, 0.9982, 0.0501], ["Ga", 0.1653, 0.1661, 0.05], ["Ga", 0.3338, 0.4993, 0.0481], ["Ga", 0.5002, 0.8331, 0.0488], ["Ga", 0.5033, 0.3361, 0.049], ["Ga", 0.6655, 0.6647, 0.0512], ["Ga", 0.8333, 0.0019, 0.0517], ["Ga", 0.6665, 0.1668, 0.0484], ["Ga", 0.8316, 0.5009, 0.0497], ["Ga", 0.0009, 0.8324, 0.0514], ["Ga", 0.9996, 0.3306, 0.0491], ["N", 0.0, 0.5, 0.0618], ["N", 0.1667, 0.8333, 0.0618], ["N", 0.0, 0.0, 0.0618], ["N", 0.1667, 0.3333, 0.0618], ["N", 0.3333, 0.6667, 0.0618], ["N", 0.3333, 0.1667, 0.0618], ["N", 0.5, 0.5, 0.0618], ["N", 0.6667, 0.8333, 0.0618], ["N", 0.5, 0.0, 0.0618], ["N", 0.6667, 0.3333, 0.0618], ["N", 0.8333, 0.6667, 0.0618], ["N", 0.8333, 0.1667, 0.0618], ["Ga", 0.0, 0.5, 0.0992], ["Ga", 0.1667, 0.8333, 0.0992], ["Ga", 0.0, 0.0, 0.0992], ["Ga", 0.1667, 0.3333, 0.0992], ["Ga", 0.3333, 0.6667, 0.0992], ["Ga", 0.3333, 0.1667, 0.0992], ["Ga", 0.5, 0.5, 0.0992], ["Ga", 0.6667, 0.8333, 0.0992], ["Ga", 0.5, 0.0, 0.0992], ["Ga", 0.6667, 0.3333, 0.0992], ["Ga", 0.8333, 0.6667, 0.0992], ["Ga", 0.8333, 0.1667, 0.0992], ["N", 0.1667, 0.6667, 0.1115], ["N", 0.3333, 1.0, 0.1115], ["N", 0.1667, 0.1667, 0.1115], ["N", 0.3333, 0.5, 0.1115], ["N", 0.5, 0.8333, 0.1115], ["N", 0.5, 0.3333, 0.1115], ["N", 0.6667, 0.6667, 0.1115], ["N", 0.8333, 1.0, 0.1115], ["N", 0.6667, 0.1667, 0.1115], ["N", 0.8333, 0.5, 0.1115], ["N", 0.0, 0.8333, 0.1115], ["N", 1.0, 0.3333, 0.1115], ["Ga", 0.1667, 0.6667, 0.1489], ["Ga", 0.3333, 1.0, 0.1489], ["Ga", 0.1667, 0.1667, 0.1489], ["Ga", 0.3333, 0.5, 0.1489], ["Ga", 0.5, 0.8333, 0.1489], ["Ga", 0.5, 0.3333, 0.1489], ["Ga", 0.6667, 0.6667, 0.1489], ["Ga", 0.8333, 1.0, 0.1489], ["Ga", 0.6667, 0.1667, 0.1489], ["Ga", 0.8333, 0.5, 0.1489], ["Ga", 0.0, 0.8333, 0.1489], ["Ga", 1.0, 0.3333, 0.1489], ["N", 0.0, 0.5, 0.1611], ["N", 0.1667, 0.8333, 0.1611], ["N", 0.0, 0.0, 0.1611], ["N", 0.1667, 0.3333, 0.1611], ["N", 0.3333, 0.6667, 0.1611], ["N", 0.3333, 0.1667, 0.1611], ["N", 0.5, 0.5, 0.1611], ["N", 0.6667, 0.8333, 0.1611], ["N", 0.5, 0.0, 0.1611], ["N", 0.6667, 0.3333, 0.1611], ["N", 0.8333, 0.6667, 0.1611], ["N", 0.8333, 0.1667, 0.1611], ["Ga", 0.0, 0.5, 0.1985], ["Ga", 0.1667, 0.8333, 0.1985], ["Ga", 0.0, 0.0, 0.1985], ["Ga", 0.1667, 0.3333, 0.1985], ["Ga", 0.3333, 0.6667, 0.1985], ["Ga", 0.3333, 0.1667, 0.1985], ["Ga", 0.5, 0.5, 0.1985], ["Ga", 0.6667, 0.8333, 0.1985], ["Ga", 0.5, 0.0, 0.1985], ["Ga", 0.6667, 0.3333, 0.1985], ["Ga", 0.8333, 0.6667, 0.1985], ["Ga", 0.8333, 0.1667, 0.1985], ["N", 0.1667, 0.6667, 0.2107], ["N", 0.3333, 1.0, 0.2107], ["N", 0.1667, 0.1667, 0.2107], ["N", 0.3333, 0.5, 0.2107], ["N", 0.5, 0.8333, 0.2107], ["N", 0.5, 0.3333, 0.2107], ["N", 0.6667, 0.6667, 0.2107], ["N", 0.8333, 1.0, 0.2107], ["N", 0.6667, 0.1667, 0.2107], ["N", 0.8333, 0.5, 0.2107], ["N", 0.0, 0.8333, 0.2107], ["N", 1.0, 0.3333, 0.2107], ["H", 0.3333, 1.0, 0.2302], ["H", 0.1667, 0.1667, 0.2302], ["H", 0.3333, 0.5, 0.2302], ["H", 0.5, 0.8333, 0.2302], ["H", 0.6667, 0.6667, 0.2302], ["H", 0.6667, 0.1667, 0.2302], ["H", 0.8333, 0.5, 0.2302], ["H", 0.0, 0.8333, 0.2302], ["H", 1.0, 0.3333, 0.2302], ["O", 0.3846, 0.6875, 0.5692], ["Sr", 0.0149, 0.6188, 0.7348], ["O", 0.2541, 0.9386, 0.7473], ["Sr", 0.5519, 0.0358, 0.6472], ["O", 0.161, 0.4479, 0.9089], ["O", 0.4475, 0.4918, 0.8946], ["Sr", 0.4448, 0.6688, 0.6535], ["Sr", 0.54, 0.2793, 0.8235], ["O", 0.5367, 0.6112, 0.746], ["Sr", 0.3031, 0.976, 0.5987], ["Sr", 0.2073, 0.624, 0.6003], ["O", 0.8362, 0.8381, 0.9797], ["Sr", 0.972, 0.4586, 0.8869], ["Sr", 0.7239, 0.8357, 0.761], ["O", 0.0475, 0.5528, 0.8444], ["Sr", 0.0641, 0.9642, 0.7229], ["O", 0.9676, 0.6193, 0.7794], ["Sr", 0.4201, 0.7095, 0.8833], ["Sr", 0.5457, 0.6003, 0.8289], ["Sr", 0.097, 0.3559, 0.7222], ["O", 0.5112, 0.0207, 0.5716], ["Sr", 0.3784, 0.0582, 0.8889], ["O", 0.0345, 0.298, 0.7771], ["Ga", 0.7338, 0.3292, 0.7112], ["O", 0.6544, 0.9654, 0.7923], ["Sr", 0.3862, 0.8351, 0.7667], ["O", 0.9883, 0.0612, 0.859], ["O", 0.4061, 0.8434, 0.6759], ["O", 0.2869, 0.1511, 0.5733], ["Sr", 0.8235, 0.9421, 0.8213], ["O", 0.9722, 0.1362, 0.5598], ["Sr", 0.8556, 0.5873, 0.8273], ["Sr", 0.7134, 0.5233, 0.7717], ["Sr", 0.1636, 0.7532, 0.6617], ["O", 0.8853, 0.3542, 0.7301], ["O", 0.645, 0.7405, 0.6835], ["O", 0.4265, 0.1464, 0.6331], ["O", 0.4419, 0.8371, 0.616], ["O", 0.5695, 0.3007, 0.9046], ["O", 0.2379, 0.4999, 0.6854], ["Sr", 0.0979, 0.3722, 0.6497], ["O", 0.7145, 0.3472, 0.5745], ["O", 0.6061, 0.8268, 0.8512], ["O", 0.483, 0.9842, 0.9639], ["O", 0.2094, 0.2258, 0.7463], ["Sr", 0.6669, 0.5833, 0.7121], ["Sr", 0.7806, 0.3911, 0.652], ["Ga", 0.1795, 0.7398, 0.84], ["O", 0.7896, 0.8868, 0.625], ["Sr", 0.6387, 0.1628, 0.9335], ["O", 0.2308, 0.5963, 0.7471], ["Sr", 0.0576, 0.4935, 0.7982], ["O", 0.8248, 0.8766, 0.9166], ["Ga", 0.5092, 0.8623, 0.5829], ["O", 0.7373, 0.3648, 0.9628], ["O", 0.7126, 0.5421, 0.6258], ["O", 0.2741, 0.7324, 0.81], ["O", 0.664, 0.1825, 0.6877], ["O", 0.1395, 0.8653, 0.9663], ["O", 0.677, 0.884, 0.5709], ["O", 0.9064, 0.0627, 0.7396], ["Sr", 0.7687, 0.1957, 0.7682], ["Sr", 0.8282, 0.2131, 0.5878], ["O", 0.0559, 0.1634, 0.6189], ["O", 0.8428, 0.2228, 0.9068], ["Sr", 0.1826, 0.0816, 0.8309], ["O", 0.3668, 0.0565, 0.8052], ["O", 0.5978, 0.3098, 0.735], ["O", 0.5133, 0.9047, 0.9121], ["O", 0.9573, 0.0785, 0.6711], ["Ga", 0.8884, 0.0668, 0.6381], ["Sr", 0.1915, 0.0868, 0.6527], ["Sr", 0.625, 0.6719, 0.5966], ["O", 0.7505, 0.355, 0.8002], ["Sr", 0.7205, 0.5278, 0.9314], ["O", 0.6455, 0.4859, 0.8538], ["O", 0.5543, 0.9255, 0.7324], ["O", 0.825, 0.7137, 0.5719], ["Sr", 0.9075, 0.5851, 0.5951], ["O", 0.4733, 0.4663, 0.5725], ["O", 0.9372, 0.6271, 0.9086], ["Sr", 0.98, 0.9434, 0.5926], ["O", 0.8128, 0.5005, 0.6925], ["Sr", 0.3902, 0.1823, 0.7641], ["Sr", 0.747, 0.0052, 0.7009], ["Sr", 0.4173, 0.6888, 0.713], ["O", 0.1545, 0.2805, 0.9629], ["Sr", 0.4181, 0.0143, 0.7077], ["O", 0.8702, 0.7393, 0.7371], ["Sr", 0.3319, 0.4596, 0.7681], ["Sr", 0.4892, 0.9309, 0.8256], ["Sr", 0.1061, 0.8559, 0.7869], ["O", 0.3675, 0.234, 0.8617], ["O", 0.8036, 0.1767, 0.6336], ["O", 0.3159, 0.842, 0.8638], ["Sr", 0.7745, 0.0057, 0.8857], ["O", 0.0321, 0.029, 0.7913], ["O", 0.5568, 0.5463, 0.9638], ["Sr", 0.172, 0.2431, 0.8869], ["O", 0.1785, 0.9386, 0.6873], ["O", 0.2964, 0.4904, 0.6221], ["Sr", 0.529, 0.3269, 0.6003], ["O", 0.3306, 0.6543, 0.9626], ["O", 0.1346, 0.7879, 0.573], ["Sr", 0.2838, 0.8113, 0.9398], ["O", 0.463, 0.3989, 0.7966], ["O", 0.0678, 0.8239, 0.8366], ["O", 0.0246, 0.4523, 0.572], ["O", 0.1738, 0.0313, 0.907], ["O", 0.0837, 0.8709, 0.6289], ["O", 0.7475, 0.7096, 0.8043], ["Ga", 0.0421, 0.1468, 0.7657], ["Sr", 0.0325, 0.9838, 0.944], ["Sr", 0.3441, 0.4719, 0.9383], ["O", 0.8088, 0.1085, 0.9643], ["Sr", 0.9765, 0.833, 0.8856], ["O", 0.0183, 0.534, 0.6351], ["Sr", 0.9806, 0.3288, 0.9431], ["Sr", 0.648, 0.865, 0.946], ["Sr", 0.2207, 0.3283, 0.5869], ["Sr", 0.8354, 0.7541, 0.6547], ["Ga", 0.5186, 0.3891, 0.8799]]}, "structure_after_r2scan": {"lattice_angstrom": [[9.567, 5.524, 0.0], [-9.567, 5.524, 0.0], [0.0, 0.0, 52.342]], "sites_fractional": [["Ga", 0.0037, 0.4968, 0.5385], ["Ga", 0.1584, 0.824, 0.5384], ["Ga", 0.9976, 0.0158, 0.5337], ["Ga", 0.1623, 0.3329, 0.5275], ["Ga", 0.3368, 0.6703, 0.5352], ["Ga", 0.3292, 0.1626, 0.5385], ["Ga", 0.4945, 0.4907, 0.538], ["Ga", 0.661, 0.8336, 0.5366], ["Ga", 0.501, 0.0062, 0.536], ["Ga", 0.6772, 0.3376, 0.5396], ["Ga", 0.8287, 0.6758, 0.5382], ["Ga", 0.8477, 0.1578, 0.5326], ["N", 0.1658, 0.6627, 0.524], ["N", 0.3279, 0.9964, 0.525], ["N", 0.1713, 0.1699, 0.5221], ["N", 0.333, 0.4996, 0.5235], ["N", 0.5, 0.8391, 0.5231], ["N", 0.5028, 0.3266, 0.5255], ["N", 0.6564, 0.6629, 0.5247], ["N", 0.824, 0.9865, 0.5205], ["N", 0.678, 0.1698, 0.5254], ["N", 0.8394, 0.5089, 0.526], ["N", 0.9995, 0.8427, 0.5253], ["N", 0.9971, 0.3338, 0.5212], ["Ga", 0.1662, 0.6661, 0.4871], ["Ga", 0.3318, 0.9989, 0.4875], ["Ga", 0.1683, 0.1651, 0.4851], ["Ga", 0.3365, 0.5027, 0.4859], ["Ga", 0.5009, 0.835, 0.4864], ["Ga", 0.5007, 0.332, 0.4879], ["Ga", 0.6655, 0.6664, 0.4874], ["Ga", 0.8313, 0.9972, 0.4846], ["Ga", 0.6675, 0.1677, 0.4873], ["Ga", 0.8342, 0.5015, 0.4881], ["Ga", 0.9999, 0.8337, 0.4875], ["Ga", 0.998, 0.3347, 0.4846], ["N", 0.0, 0.5, 0.4742], ["N", 0.1667, 0.8333, 0.4742], ["N", 0.0, 0.0, 0.4742], ["N", 0.1667, 0.3333, 0.4742], ["N", 0.3333, 0.6667, 0.4742], ["N", 0.3333, 0.1667, 0.4742], ["N", 0.5, 0.5, 0.4742], ["N", 0.6667, 0.8333, 0.4742], ["N", 0.5, 0.0, 0.4742], ["N", 0.6667, 0.3333, 0.4742], ["N", 0.8333, 0.6667, 0.4742], ["N", 0.8333, 0.1667, 0.4742], ["Ga", 0.0, 0.5, 0.4368], ["Ga", 0.1667, 0.8333, 0.4368], ["Ga", 0.0, 0.0, 0.4368], ["Ga", 0.1667, 0.3333, 0.4368], ["Ga", 0.3333, 0.6667, 0.4368], ["Ga", 0.3333, 0.1667, 0.4368], ["Ga", 0.5, 0.5, 0.4368], ["Ga", 0.6667, 0.8333, 0.4368], ["Ga", 0.5, 0.0, 0.4368], ["Ga", 0.6667, 0.3333, 0.4368], ["Ga", 0.8333, 0.6667, 0.4368], ["Ga", 0.8333, 0.1667, 0.4368], ["N", 0.1667, 0.6667, 0.4246], ["N", 0.3333, 1.0, 0.4246], ["N", 0.1667, 0.1667, 0.4246], ["N", 0.3333, 0.5, 0.4246], ["N", 0.5, 0.8333, 0.4246], ["N", 0.5, 0.3333, 0.4246], ["N", 0.6667, 0.6667, 0.4246], ["N", 0.8333, 1.0, 0.4246], ["N", 0.6667, 0.1667, 0.4246], ["N", 0.8333, 0.5, 0.4246], ["N", 0.0, 0.8333, 0.4246], ["N", 1.0, 0.3333, 0.4246], ["Ga", 0.1667, 0.6667, 0.3872], ["Ga", 0.3333, 1.0, 0.3872], ["Ga", 0.1667, 0.1667, 0.3872], ["Ga", 0.3333, 0.5, 0.3872], ["Ga", 0.5, 0.8333, 0.3872], ["Ga", 0.5, 0.3333, 0.3872], ["Ga", 0.6667, 0.6667, 0.3872], ["Ga", 0.8333, 1.0, 0.3872], ["Ga", 0.6667, 0.1667, 0.3872], ["Ga", 0.8333, 0.5, 0.3872], ["Ga", 0.0, 0.8333, 0.3872], ["Ga", 1.0, 0.3333, 0.3872], ["N", 0.0, 0.5, 0.375], ["N", 0.1667, 0.8333, 0.375], ["N", 0.0, 0.0, 0.375], ["N", 0.1667, 0.3333, 0.375], ["N", 0.3333, 0.6667, 0.375], ["N", 0.3333, 0.1667, 0.375], ["N", 0.5, 0.5, 0.375], ["N", 0.6667, 0.8333, 0.375], ["N", 0.5, 0.0, 0.375], ["N", 0.6667, 0.3333, 0.375], ["N", 0.8333, 0.6667, 0.375], ["N", 0.8333, 0.1667, 0.375], ["Ga", 0.0, 0.5, 0.3376], ["Ga", 0.1667, 0.8333, 0.3376], ["Ga", 0.0, 0.0, 0.3376], ["Ga", 0.1667, 0.3333, 0.3376], ["Ga", 0.3333, 0.6667, 0.3376], ["Ga", 0.3333, 0.1667, 0.3376], ["Ga", 0.5, 0.5, 0.3376], ["Ga", 0.6667, 0.8333, 0.3376], ["Ga", 0.5, 0.0, 0.3376], ["Ga", 0.6667, 0.3333, 0.3376], ["Ga", 0.8333, 0.6667, 0.3376], ["Ga", 0.8333, 0.1667, 0.3376], ["N", 0.1667, 0.6667, 0.3253], ["N", 0.3333, 1.0, 0.3253], ["N", 0.1667, 0.1667, 0.3253], ["N", 0.3333, 0.5, 0.3253], ["N", 0.5, 0.8333, 0.3253], ["N", 0.5, 0.3333, 0.3253], ["N", 0.6667, 0.6667, 0.3253], ["N", 0.8333, 1.0, 0.3253], ["N", 0.6667, 0.1667, 0.3253], ["N", 0.8333, 0.5, 0.3253], ["N", 0.0, 0.8333, 0.3253], ["N", 1.0, 0.3333, 0.3253], ["H", 0.3333, 1.0, 0.3059], ["H", 0.1667, 0.1667, 0.3059], ["H", 0.3333, 0.5, 0.3059], ["H", 0.5, 0.8333, 0.3059], ["H", 0.6667, 0.6667, 0.3059], ["H", 0.6667, 0.1667, 0.3059], ["H", 0.8333, 0.5, 0.3059], ["H", 0.0, 0.8333, 0.3059], ["H", 1.0, 0.3333, 0.3059], ["Ga", 0.0008, 0.5043, 0.0064], ["Ga", 0.1648, 0.8377, 0.9993], ["Ga", 0.9846, 0.9845, 0.003], ["Ga", 0.1647, 0.3277, 0.9969], ["Ga", 0.3409, 0.6664, 0.9972], ["Ga", 0.334, 0.1646, 0.0054], ["Ga", 0.5028, 0.5034, 0.9971], ["Ga", 0.6837, 0.8332, 0.0038], ["Ga", 0.5012, 0.0016, 0.9973], ["Ga", 0.6765, 0.3387, 0.9957], ["Ga", 0.8332, 0.6845, 0.0016], ["Ga", 0.8223, 0.1567, 0.9979], ["N", 0.1731, 0.671, 0.0112], ["N", 0.3348, 0.9985, 0.0127], ["N", 0.161, 0.1587, 0.0111], ["N", 0.3308, 0.4947, 0.0108], ["N", 0.5092, 0.8349, 0.0106], ["N", 0.5038, 0.3344, 0.0101], ["N", 0.6607, 0.6589, 0.0148], ["N", 0.8355, 0.0073, 0.0153], ["N", 0.665, 0.1704, 0.0114], ["N", 0.8347, 0.5108, 0.0114], ["N", 0.0037, 0.8326, 0.0152], ["N", 0.996, 0.3314, 0.0104], ["Ga", 0.1699, 0.6692, 0.0494], ["Ga", 0.334, 0.9985, 0.0498], ["Ga", 0.1649, 0.166, 0.0495], ["Ga", 0.3338, 0.4998, 0.0481], ["Ga", 0.501, 0.8339, 0.0485], ["Ga", 0.503, 0.336, 0.0488], ["Ga", 0.6652, 0.6649, 0.0509], ["Ga", 0.8333, 0.0017, 0.0512], ["Ga", 0.6661, 0.167, 0.0483], ["Ga", 0.8312, 0.5012, 0.0496], ["Ga", 0.0007, 0.8328, 0.0511], ["Ga", 0.9991, 0.3306, 0.049], ["N", 0.0, 0.5, 0.0618], ["N", 0.1667, 0.8333, 0.0618], ["N", 0.0, 0.0, 0.0618], ["N", 0.1667, 0.3333, 0.0618], ["N", 0.3333, 0.6667, 0.0618], ["N", 0.3333, 0.1667, 0.0618], ["N", 0.5, 0.5, 0.0618], ["N", 0.6667, 0.8333, 0.0618], ["N", 0.5, 0.0, 0.0618], ["N", 0.6667, 0.3333, 0.0618], ["N", 0.8333, 0.6667, 0.0618], ["N", 0.8333, 0.1667, 0.0618], ["Ga", 0.0, 0.5, 0.0992], ["Ga", 0.1667, 0.8333, 0.0992], ["Ga", 0.0, 0.0, 0.0992], ["Ga", 0.1667, 0.3333, 0.0992], ["Ga", 0.3333, 0.6667, 0.0992], ["Ga", 0.3333, 0.1667, 0.0992], ["Ga", 0.5, 0.5, 0.0992], ["Ga", 0.6667, 0.8333, 0.0992], ["Ga", 0.5, 0.0, 0.0992], ["Ga", 0.6667, 0.3333, 0.0992], ["Ga", 0.8333, 0.6667, 0.0992], ["Ga", 0.8333, 0.1667, 0.0992], ["N", 0.1667, 0.6667, 0.1115], ["N", 0.3333, 1.0, 0.1115], ["N", 0.1667, 0.1667, 0.1115], ["N", 0.3333, 0.5, 0.1115], ["N", 0.5, 0.8333, 0.1115], ["N", 0.5, 0.3333, 0.1115], ["N", 0.6667, 0.6667, 0.1115], ["N", 0.8333, 1.0, 0.1115], ["N", 0.6667, 0.1667, 0.1115], ["N", 0.8333, 0.5, 0.1115], ["N", 0.0, 0.8333, 0.1115], ["N", 1.0, 0.3333, 0.1115], ["Ga", 0.1667, 0.6667, 0.1489], ["Ga", 0.3333, 1.0, 0.1489], ["Ga", 0.1667, 0.1667, 0.1489], ["Ga", 0.3333, 0.5, 0.1489], ["Ga", 0.5, 0.8333, 0.1489], ["Ga", 0.5, 0.3333, 0.1489], ["Ga", 0.6667, 0.6667, 0.1489], ["Ga", 0.8333, 1.0, 0.1489], ["Ga", 0.6667, 0.1667, 0.1489], ["Ga", 0.8333, 0.5, 0.1489], ["Ga", 0.0, 0.8333, 0.1489], ["Ga", 1.0, 0.3333, 0.1489], ["N", 0.0, 0.5, 0.1611], ["N", 0.1667, 0.8333, 0.1611], ["N", 0.0, 0.0, 0.1611], ["N", 0.1667, 0.3333, 0.1611], ["N", 0.3333, 0.6667, 0.1611], ["N", 0.3333, 0.1667, 0.1611], ["N", 0.5, 0.5, 0.1611], ["N", 0.6667, 0.8333, 0.1611], ["N", 0.5, 0.0, 0.1611], ["N", 0.6667, 0.3333, 0.1611], ["N", 0.8333, 0.6667, 0.1611], ["N", 0.8333, 0.1667, 0.1611], ["Ga", 0.0, 0.5, 0.1985], ["Ga", 0.1667, 0.8333, 0.1985], ["Ga", 0.0, 0.0, 0.1985], ["Ga", 0.1667, 0.3333, 0.1985], ["Ga", 0.3333, 0.6667, 0.1985], ["Ga", 0.3333, 0.1667, 0.1985], ["Ga", 0.5, 0.5, 0.1985], ["Ga", 0.6667, 0.8333, 0.1985], ["Ga", 0.5, 0.0, 0.1985], ["Ga", 0.6667, 0.3333, 0.1985], ["Ga", 0.8333, 0.6667, 0.1985], ["Ga", 0.8333, 0.1667, 0.1985], ["N", 0.1667, 0.6667, 0.2107], ["N", 0.3333, 1.0, 0.2107], ["N", 0.1667, 0.1667, 0.2107], ["N", 0.3333, 0.5, 0.2107], ["N", 0.5, 0.8333, 0.2107], ["N", 0.5, 0.3333, 0.2107], ["N", 0.6667, 0.6667, 0.2107], ["N", 0.8333, 1.0, 0.2107], ["N", 0.6667, 0.1667, 0.2107], ["N", 0.8333, 0.5, 0.2107], ["N", 0.0, 0.8333, 0.2107], ["N", 1.0, 0.3333, 0.2107], ["H", 0.3333, 1.0, 0.2302], ["H", 0.1667, 0.1667, 0.2302], ["H", 0.3333, 0.5, 0.2302], ["H", 0.5, 0.8333, 0.2302], ["H", 0.6667, 0.6667, 0.2302], ["H", 0.6667, 0.1667, 0.2302], ["H", 0.8333, 0.5, 0.2302], ["H", 0.0, 0.8333, 0.2302], ["H", 1.0, 0.3333, 0.2302], ["O", 0.3789, 0.6855, 0.5692], ["Sr", 0.9784, 0.6139, 0.7348], ["O", 0.2224, 0.94, 0.7467], ["Sr", 0.5206, 0.0269, 0.6472], ["O", 0.1526, 0.4995, 0.9132], ["O", 0.402, 0.4865, 0.8911], ["Sr", 0.4155, 0.6626, 0.6539], ["Sr", 0.507, 0.2762, 0.8233], ["O", 0.5032, 0.6098, 0.7466], ["Sr", 0.2765, 0.9627, 0.5984], ["Sr", 0.1956, 0.6155, 0.6], ["O", 0.8315, 0.8351, 0.979], ["Sr", 0.9581, 0.4864, 0.89], ["Sr", 0.691, 0.8343, 0.7604], ["O", 0.0117, 0.5562, 0.8457], ["Sr", 0.0277, 0.9597, 0.7229], ["O", 0.9319, 0.618, 0.7796], ["Sr", 0.3935, 0.7126, 0.8829], ["Sr", 0.5105, 0.5973, 0.8302], ["Sr", 0.0694, 0.3568, 0.7211], ["O", 0.498, 0.015, 0.5714], ["Sr", 0.3437, 0.0517, 0.8889], ["O", 0.9995, 0.2951, 0.7785], ["Ga", 0.7005, 0.3294, 0.7111], ["O", 0.6165, 0.9632, 0.7915], ["Sr", 0.3541, 0.8345, 0.766], ["O", 0.9542, 0.0598, 0.8582], ["O", 0.3682, 0.8356, 0.6753], ["O", 0.2819, 0.1464, 0.5726], ["Sr", 0.7878, 0.9446, 0.8197], ["O", 0.9674, 0.1328, 0.5601], ["Sr", 0.8215, 0.5861, 0.8261], ["Sr", 0.6778, 0.5241, 0.7719], ["Sr", 0.1257, 0.7366, 0.6627], ["O", 0.8508, 0.3433, 0.7288], ["O", 0.6117, 0.7335, 0.6834], ["O", 0.3929, 0.1345, 0.6323], ["O", 0.4245, 0.8309, 0.6157], ["O", 0.5362, 0.3065, 0.9055], ["O", 0.2108, 0.4995, 0.685], ["Sr", 0.0771, 0.3646, 0.6498], ["O", 0.7064, 0.3438, 0.5743], ["O", 0.5783, 0.8318, 0.8508], ["O", 0.4718, 0.9905, 0.9637], ["O", 0.1767, 0.2281, 0.7468], ["Sr", 0.6293, 0.5752, 0.7122], ["Sr", 0.7572, 0.3847, 0.6523], ["Ga", 0.1454, 0.7414, 0.8401], ["O", 0.7591, 0.8805, 0.6269], ["Sr", 0.615, 0.1688, 0.9322], ["O", 0.1977, 0.5954, 0.7462], ["Sr", 0.0168, 0.489, 0.799], ["O", 0.7741, 0.8617, 0.9139], ["Ga", 0.5004, 0.8607, 0.5835], ["O", 0.7316, 0.3692, 0.9625], ["O", 0.6914, 0.5339, 0.6254], ["O", 0.2346, 0.7312, 0.8097], ["O", 0.6257, 0.1813, 0.6877], ["O", 0.1268, 0.8454, 0.9662], ["O", 0.669, 0.8795, 0.5716], ["O", 0.8735, 0.0619, 0.7403], ["Sr", 0.7381, 0.1959, 0.7682], ["Sr", 0.8235, 0.2157, 0.5892], ["O", 0.0201, 0.1557, 0.6187], ["O", 0.8283, 0.2402, 0.9066], ["Sr", 0.1531, 0.0871, 0.8294], ["O", 0.3339, 0.0565, 0.8044], ["O", 0.5731, 0.3239, 0.7354], ["O", 0.494, 0.918, 0.9109], ["O", 0.9328, 0.0881, 0.6721], ["Ga", 0.8566, 0.0616, 0.6396], ["Sr", 0.1595, 0.0727, 0.6521], ["Sr", 0.598, 0.6565, 0.5973], ["O", 0.7195, 0.354, 0.8009], ["Sr", 0.6962, 0.5279, 0.9314], ["O", 0.616, 0.4837, 0.854], ["O", 0.522, 0.9253, 0.732], ["O", 0.808, 0.7064, 0.5718], ["Sr", 0.8956, 0.5861, 0.5964], ["O", 0.4585, 0.457, 0.5719], ["O", 0.9217, 0.6644, 0.9112], ["Sr", 0.9354, 0.9339, 0.5937], ["O", 0.7836, 0.501, 0.692], ["Sr", 0.3589, 0.1844, 0.7632], ["Sr", 0.7222, 0.0203, 0.7023], ["Sr", 0.3899, 0.6885, 0.7126], ["O", 0.1506, 0.3039, 0.9629], ["Sr", 0.3802, 0.0054, 0.7068], ["O", 0.8336, 0.7337, 0.7373], ["Sr", 0.2973, 0.4614, 0.7688], ["Sr", 0.4533, 0.9282, 0.825], ["Sr", 0.0779, 0.8559, 0.7865], ["O", 0.3361, 0.2294, 0.8617], ["O", 0.7718, 0.1704, 0.6342], ["O", 0.2841, 0.8394, 0.8637], ["Sr", 0.7414, 0.0137, 0.8853], ["O", 0.9993, 0.026, 0.791], ["O", 0.5442, 0.5398, 0.9637], ["Sr", 0.1355, 0.2323, 0.8872], ["O", 0.1357, 0.9248, 0.687], ["O", 0.28, 0.4793, 0.6218], ["Sr", 0.5136, 0.3141, 0.5996], ["O", 0.352, 0.6735, 0.9628], ["O", 0.1234, 0.7728, 0.5719], ["Sr", 0.2705, 0.7986, 0.939], ["O", 0.4278, 0.3982, 0.7975], ["O", 0.0369, 0.8284, 0.8359], ["O", 0.0171, 0.4455, 0.5716], ["O", 0.1329, 0.0247, 0.9033], ["O", 0.0525, 0.8582, 0.6275], ["O", 0.7093, 0.708, 0.8049], ["Ga", 0.0098, 0.1469, 0.766], ["Sr", 0.9806, 0.894, 0.938], ["Sr", 0.3346, 0.4809, 0.9376], ["O", 0.7955, 0.109, 0.9646], ["Sr", 0.9346, 0.8374, 0.8798], ["O", 0.9986, 0.5236, 0.6344], ["Sr", 0.9633, 0.3319, 0.9442], ["Sr", 0.6226, 0.8729, 0.9465], ["Sr", 0.2038, 0.3123, 0.5879], ["Sr", 0.8024, 0.7423, 0.6562], ["Ga", 0.4842, 0.3875, 0.8794]]}, "definitions": "The barrier for holes is the channel's valence edge less the insulator's, and that for electrons is the insulator's conduction edge less the channel's. By our own rule, the glass's valence edge passes over one filled level for every 20 anions, which in oxides usually puts it 0.2 to 0.7 eV under the highest, and with nitrogen can put it further. Its conduction edge passes over up to as many empty levels that are spread over fewer than ten atoms.", "run_times": ["r²SCAN and HSE06 on the channel's crystal (4 atoms): 11 s on 16 vCPUs (Intel Xeon).", "melt, quench and vibrations of the glass with PET-MAD, 6 runs (113 atoms): 2,013 to 2,637 s each on 4 vCPUs (AMD EPYC).", "r²SCAN relaxation of the glass in the DFT code, 6 runs (113 atoms): 392 to 1,132 s each on 16 vCPUs (Intel Xeon).", "levels of the glass in the DFT code, once with HSE06 and twice with dielectric-dependent PBE0, 6 runs (113 atoms): 566 to 2,384 s each on 16 vCPUs (Intel Xeon).", "melt and quench of the insulator on the channel with PET-MAD, 10 runs (290 atoms): 1,496 to 3,274 s each on 16 vCPUs (AMD EPYC).", "r²SCAN relaxation of the stack in the DFT code, 10 runs (380 atoms): 614 to 1,552 s each on 16 vCPUs (Intel Xeon)."]}